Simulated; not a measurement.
{"formula": "Hg2AsCl2", "space_group": "C2/m", "property": "relaxed structure and formation energy", "method": {"name": "r²SCAN+rVV10", "program": "dft"}, "notes": ["A learned potential took the relaxation's first steps, and DFT finished it. No distortion of lower symmetry was looked for, except any that an order of spins or orbitals brings, so the crystal may be unstable against one.", "The values with spin–orbit coupling rest on a further run, with no atom moved. All the others leave it out.", "The hull is built from a list of measured and predicted phases of these elements, in the same method. Most of those were relaxed by a learned potential and then loosely by DFT, which in a few left the potential's cell as it was.", "A label such as Hg1 counts that element's sites, in the structure's order.", "The gap in r²SCAN+rVV10 is typically 20 to 30% too narrow, by our tests."], "structure": {"cell": {"a": 14.029, "b": 8.231, "c": 8.862, "beta": 97.2}, "sites": [["Hg", "4i", 0.2185, 0, 0.4793], ["Hg", "4i", 0.2775, 0, 0.9583], ["Hg", "8j", 0.0183, 0.247, 0.7561], ["As", "4i", 0.0423, 0, 0.3898], ["As", "4i", 0.4442, 0, 0.0919], ["Cl", "4i", 0.1103, 0, 0.0148], ["Cl", "4i", 0.3913, 0, 0.5198], ["Cl", "8j", 0.2313, 0.2247, 0.7389]], "relaxed_in": "r²SCAN+rVV10", "before_relaxation": {"source": "a measured one from the Crystallography Open Database", "space_group": "C2/m", "cell": {"a": 13.914, "b": 8.21, "c": 8.896, "beta": 97.61}, "sites": [["Hg", "4i", 0.2183, 0, 0.4825], ["Hg", "4i", 0.278, 0, 0.9659], ["Hg", "8j", 0.0149, 0.2477, 0.7549], ["As", "4i", 0.0419, 0, 0.3906], ["As", "4i", 0.4469, 0, 0.095], ["Cl", "4i", 0.1104, 0, 0.0136], ["Cl", "4i", 0.3906, 0, 0.5131], ["Cl", "8j", 0.2352, 0.2215, 0.7414]]}}, "values": {"formation_energy_eV_per_atom": -0.599, "energy_above_hull_meV_per_atom": 0, "cohesive_energy_eV_per_atom": 2.03, "band_gap_eV": 1.7, "gap_is_direct": false, "least_direct_gap_eV": 1.98, "density_g_per_cm3": 7.16, "volume_Å3_per_atom": 25.38, "magnetic_order": "none", "formation_energy_with_spin_orbit_eV_per_atom": -0.6, "band_gap_with_spin_orbit_eV": 1.68, "least_direct_gap_with_spin_orbit_eV": 1.99, "dimensions_of_bonding": 3, "is_polar": false, "nearest_neighbours_Å": {"As–As": 2.4, "Hg–Cl": 2.41, "Hg–As": 2.49}, "neighbours": {"Hg1": "5 Cl (1 at 2.41, 2 at 2.94 and 2 at 3.12 Å) and 1 As at 2.50 Å", "Hg2": "3 Cl (1 at 2.46 and 2 at 2.70 Å) and 1 As at 2.49 Å [HgCl₃As, with angles of 86, 90, 118 and 140°]", "Hg3": "2 As at 2.50 Å (172° apart) and 2 Cl at 3.02 and 3.21 Å [HgAs₂Cl₂, with angles of 72 to 172°; 1 more Cl at 3.31 Å]", "As1 and As2": "1 As at 2.40 to 2.41 Å and 3 Hg at 2.49 to 2.50 Å", "Cl1": "3 Hg (1 at 2.46 and 2 at 3.21 Å)", "Cl2": "1 Hg at 2.41 Å", "Cl3": "4 Hg at 2.70 to 3.12 Å"}, "lowest_mixture_of_other_formulas": [{"formula": "HgCl", "space_group": "I4/mmm", "share_of_atoms": 0.8, "formation_energy_eV_per_atom": -0.738, "structure_is_from": "the Materials Project"}, {"formula": "As", "share_of_atoms": 0.2}], "energy_above_that_mixture_meV_per_atom": -8}, "measured": ["Measured at an unlisted temperature: a = 13.914 Å, b = 8.210 Å, c = 8.896 Å and β = 97.61° (Zhurnal Neorganicheskoi Khimii 40, 1496, 1995; COD 1534824). The relaxed volume is 0.8% larger. In the measured cell, the relaxed fractional coordinates put every atom within 0.07 Å of its measured place.", "Measured: volume 25.18 Å³/atom (diffraction)."], "notes_on_the_results": {"notes": ["Through its 1 As and 5 Cl, Hg1 shares edges with 3 Hg, and corners with 8 Hg (Hg–As/Cl–Hg 97 to 153°). Through its 1 As and 3 Cl, Hg2 shares edges with 3 Hg, and corners with 4 Hg (Hg–As/Cl–Hg 112 to 153°). Through its 2 As and 2 Cl, Hg3 shares edges with 2 Hg, and corners with 5 Hg (Hg–As/Cl–Hg 97 to 115°).", "The formation energy is relative to solid Hg, grey As and Cl₂ molecules.", "Another structure of this formula, one built by analogy with a form of Cd₂AsCl₂, in space group P2_1/c, lies 1 meV per atom above the crystal, which counts as a tie, and its volume is about 2% larger.", "No moments survive from a start with parallel spins.", "The band gap is indirect, from Γ to a point near k = (0.35, 0, −0.37). At their nearest, the two edges' k-points lie 0.29 Å⁻¹ apart. The least direct gap lies at a point near k = (0.28, 0.07, −0.26). Here k is in the reciprocal axes of the conventional cell."], "on_the_method": {"known_error": "On compounds with a large volume per atom in our tests, it missed measured formation enthalpies by 0.06 eV per atom and volumes by 1.7% on average. Its competing phases and elements may have used any of our builds. Put on one zero, their energies agreed within 0.13 meV per atom in nine of ten, but about one magnetic run in fifty ended in another state."}}, "run_times": {"relaxation_and_ground_state": ["r²SCAN+rVV10 single point (20 atoms, 18 k-points, spin-polarised): 12 s on 16 vCPUs (AMD EPYC).", "r²SCAN+rVV10 single point (20 atoms, 18 k-points): 15 s on 4 vCPUs (AMD EPYC).", "r²SCAN+rVV10 relaxation, 2 runs (20 atoms): 15 s (72 k-points, 2 steps) and 20 s (18 k-points, 9 steps) on 16 vCPUs (AMD EPYC).", "r²SCAN+rVV10 single point with band energies, 5 runs (20 atoms, 18 k-points): from 8 s (bands at 11 k-points) to 23 s (bands at 74 k-points) on 16 vCPUs (AMD EPYC), summing to 65 s.", "r²SCAN+rVV10+SOC single point with band energies (20 atoms, 18 k-points, bands at 13 k-points): 30 s on 16 vCPUs (AMD EPYC).", "Together these used 39 vCPU-minutes."]}}